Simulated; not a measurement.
{"formula": "La2Au4Zn5", "space_group": "Fmmm", "property": "relaxed structure and formation energy", "method": {"name": "r²SCAN", "program": "our DFT code", "known_error": "On alloys and other crystals with few anions or none in our tests, it missed measured formation enthalpies by 0.05 eV per atom and volumes by 1.5% on average. Its competing phases and elements may have used any of our builds. Put on one zero, their energies agreed within 0.13 meV per atom in nine of ten, but about one magnetic run in fifty ended in another state."}, "notes": ["The values with spin–orbit coupling rest on a further run, with no atom moved. All the others leave it out. In our tests on six compounds, our DFT code and VASP differed by 0.01 eV per atom on average in the coupling's effect on the formation energy.", "The hull is built from a list of measured and predicted phases of these elements, in the same method. Most of those were relaxed by a learned potential and then loosely by DFT, which in a few left the potential's cell as it was.", "In our tests the cohesive energies of 22 transition metals missed by 0.4 eV per atom on average, and a compound carries its elements' errors in proportion.", "The states at the Fermi level are averaged over about 0.1 eV.", "A label such as Zn1 counts that element's sites, in the structure's order.", "The formation energy is relative to double hcp La, fcc Au and hcp Zn.", "Our list of phases has no other structure of this formula, so none was compared."], "values": {"formation_energy_eV_per_atom": -0.569, "energy_above_hull_meV_per_atom": 11, "cohesive_energy_eV_per_atom": 3.2, "band_gap_eV": 0.0, "states_at_fermi_level_per_eV_per_atom": 0.4, "unenhanced_sommerfeld_coefficient_mJ_per_K2_per_mol_of_atoms": 0.95, "density_g_per_cm3": 10.45, "volume_Å3_per_atom": 20.12, "magnetic_order": "none", "formation_energy_with_spin_orbit_eV_per_atom": -0.586, "band_gap_with_spin_orbit_eV": 0.0, "states_at_fermi_level_with_spin_orbit_per_eV_per_atom": 0.39, "dimensions_of_bonding": 3, "is_polar": false, "nearest_neighbours_Å": {"Au–Zn": 2.6, "La–Au": 3.15}, "neighbours": {"La": "6 Au (4 at 3.15 and 2 at 3.28 Å) and 10 Zn (4 at 3.35, 4 at 3.58 and 2 at 3.59 Å)", "Au": "5 Zn (2 at 2.60, 1 at 2.64 and 2 at 2.73 Å), 3 Au (1 at 3.00 and 2 at 3.29 Å) and 3 La (2 at 3.15 and 1 at 3.28 Å)", "Zn1": "4 Au at 2.64 Å, 4 Zn at 2.76 Å and 4 La at 3.59 Å [icosahedron]", "Zn2": "4 Au at 2.73 Å, 4 Zn (2 at 2.76 and 2 at 2.77 Å) and 4 La at 3.58 Å [distorted icosahedron]", "Zn3": "4 Au at 2.60 Å, 2 Zn at 2.77 Å and 4 La at 3.35 Å"}, "lowest_mixture_of_other_formulas": [{"formula": "LaAu2Zn2", "space_group": "I4/mmm", "share_of_atoms": 0.844, "formation_energy_eV_per_atom": -0.622, "structure_is_from": "OQMD"}, {"formula": "LaAu2Zn9", "space_group": "I4_1/amd", "share_of_atoms": 0.156, "formation_energy_eV_per_atom": -0.356, "structure_is_from": "Alexandria"}], "energy_above_that_mixture_meV_per_atom": 11}, "structure": {"cell": {"a": 5.537, "b": 9.553, "c": 16.741}, "sites": [["La", "8i", 0, 0, 0.3634], ["Au", "16m", 0, 0.1569, 0.1301], ["Zn", "4a", 0, 0, 0], ["Zn", "8e", 0.25, 0.25, 0], ["Zn", "8f", 0.25, 0.25, 0.25]], "relaxed_in": "r²SCAN", "before_relaxation": {"source": "a calculated one from the Alexandria database", "space_group": "Fmmm", "cell": {"a": 5.598, "b": 9.523, "c": 17.074}, "sites": [["La", "8i", 0, 0, 0.3654], ["Au", "16m", 0, 0.1577, 0.1302], ["Zn", "4a", 0, 0, 0], ["Zn", "8e", 0.25, 0.25, 0], ["Zn", "8f", 0.25, 0.25, 0.25]]}}, "notes_on_the_results": {"notes": ["DFT reaches this structure both by itself and after a learned potential has taken the relaxation's first steps. No distortion of lower symmetry was looked for, except any that an order of spins or orbitals brings, so the crystal may be unstable against one.", "No lower state came from starting with parallel or opposed spins."]}, "run_times": {"relaxation_and_ground_state": ["The learned potential PET-MAD, first guess at the structure, which DFT may not use (11 atoms): 12 s on 4 vCPUs (AMD EPYC).", "Our DFT code, r²SCAN single point, 9 runs (11 atoms): from 10 s (135 k-points, light settings) to 34 s (48 k-points, spin-polarised) on 4 vCPUs (AMD EPYC), summing to 3.1 min.", "Our DFT code, r²SCAN single point, 4 runs (22 atoms, 96 k-points, spin-polarised, light settings): 15 to 22 s each on 16 vCPUs (AMD EPYC), summing to 80 s.", "Our DFT code, r²SCAN relaxation, 2 runs (11 atoms): 14 s (192 k-points, 6 steps) and 18 s (405 k-points, 5 steps) on 16 vCPUs (AMD EPYC).", "Our DFT code, r²SCAN relaxation (11 atoms, 75 k-points, 4 steps): 18 s on 4 vCPUs (AMD EPYC).", "Our DFT code, r²SCAN single point with band energies (11 atoms, 192 k-points, bands at 200 k-points): 14 s on 16 vCPUs (AMD EPYC).", "Our DFT code, r²SCAN single point with density of states (11 atoms, 81 k-points, 648-point k-mesh for the density of states): 12 s on 16 vCPUs (AMD EPYC).", "Our DFT code, r²SCAN+SOC single point with density of states (11 atoms, 81 k-points, 648-point k-mesh for the density of states): 32 s on 16 vCPUs (AMD EPYC).", "Together these used 60 vCPU-minutes."]}}